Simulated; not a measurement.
{"formula": "Rb4TlAc3O8", "space_group": "R-3m", "property": "relaxed structure and formation energy", "method": {"name": "r²SCAN", "program": "dft", "known_error": "On oxides and halides in our tests, it missed measured formation enthalpies by 0.07 eV per atom and volumes by 1% on average."}, "notes": ["The values with spin–orbit coupling rest on a further run, with no atom moved. All the others leave it out.", "The hull is built from a list of measured and predicted phases of these elements, in the same method. Most of those were relaxed by a learned potential and then loosely by DFT, which in a few left the potential's cell as it was.", "Without spin–orbit coupling, which lowers free atoms of Tl, Pb, Bi and Po, the cohesive energy is too high.", "A label such as Rb1 counts that element's sites, in the structure's order.", "The formation energy is relative to bcc Rb, hcp Tl, fcc Ac and O₂ molecules.", "Our list of phases has no other structure of this formula, so none was compared.", "Actinium has no stable isotope, so this crystal is radioactive.", "The gap in r²SCAN is typically 20 to 30% too narrow, by our tests.", "With spin–orbit coupling a gap in r²SCAN is usually too narrow, so it needn't be nearer the real one than the gap without."], "caution": "Some of these results are doubtful; see the notes after them.", "structure": {"cell": {"a": 7.552, "c": 19.744}, "sites": [["Rb", "3a", 0, 0, 0], ["Rb", "9e", 0.5, 0, 0], ["Tl", "3b", 0, 0, 0.5], ["Ac", "9d", 0.5, 0, 0.5], ["O", "6c", 0, 0, 0.2287], ["O", "18h", 0.1613, 0.8387, 0.5638]], "relaxed_in": "r²SCAN", "before_relaxation": {"source": "a calculated one from the Alexandria database", "space_group": "C2/m", "cell": {"a": 13.291, "b": 7.569, "c": 7.954, "beta": 123.15}, "sites": [["Rb", "2a", 0, 0, 0], ["Rb", "2b", 0, 0.5, 0], ["Rb", "4e", 0.25, 0.25, 0], ["Tl", "2c", 0, 0, 0.5], ["Ac", "2d", 0, 0.5, 0.5], ["Ac", "4f", 0.25, 0.25, 0.5], ["O", "4i", 0.2403, 0, 0.7011], ["O", "4i", 0.275, 0, 0.3171], ["O", "8j", 0.0183, 0.2378, 0.3134]]}}, "values": {"formation_energy_eV_per_atom": -2.289, "energy_above_hull_meV_per_atom": 52, "cohesive_energy_eV_per_atom": 4.69, "band_gap_eV": 1.12, "density_g_per_cm3": 6.92, "volume_Å3_per_atom": 20.32, "magnetic_order": "none", "formation_energy_with_spin_orbit_eV_per_atom": -2.282, "band_gap_with_spin_orbit_eV": 0.87, "dimensions_of_bonding": 3, "is_polar": false, "nearest_neighbours_Å": {"Tl–O": 2.46, "Ac–O": 2.5, "Rb–O": 2.96}, "neighbours": {"Rb1": "6 O at 3.03 Å [RbO₆ octahedron, angles 80 to 100°]", "Rb2": "6 O (4 at 2.96 and 2 at 3.00 Å) [RbO₆ octahedron, angles 76 to 104°]", "Tl": "6 O at 2.46 Å [TlO₆ octahedron, angles 84 to 96°]", "Ac": "6 O (2 at 2.50 and 4 at 2.55 Å) [AcO₆ octahedron, angles 80 to 100°]", "O1": "3 Ac at 2.50 Å and 3 Rb at 3.00 Å", "O2": "1 Tl at 2.46 Å, 2 Ac at 2.55 Å and 3 Rb (2 at 2.96 and 1 at 3.03 Å)"}, "shortest_distances_of_other_pairs_Å": {"Rb–Rb": 3.78, "Tl–Ac": 3.78, "Ac–Ac": 3.78, "Rb–Tl": 3.95, "Rb–Ac": 3.95}, "lowest_mixture_of_other_formulas": [{"formula": "RbAcO2", "space_group": "R-3m", "share_of_atoms": 0.75, "formation_energy_eV_per_atom": -2.748, "structure_is_by_analogy": true}, {"formula": "RbTlO2", "space_group": "R-3m", "share_of_atoms": 0.25, "formation_energy_eV_per_atom": -1.12, "structure_is_from": "the Materials Project"}], "energy_above_that_mixture_meV_per_atom": 52}, "notes_on_the_results": {"notes": ["DFT reaches this structure both by itself and after a learned potential has taken the relaxation's first steps. No distortion of lower symmetry was looked for, except any that an order of spins or orbitals brings, so the crystal may be unstable against one.", "The crystal's relaxation began in space group C2/m with 16 atoms in the primitive cell, and ended within 0.03 Å of the higher symmetry of space group R-3m.", "Through its 6 O, Tl shares edges with 6 Ac. Through its 6 O, Ac shares edges with 2 Tl and 4 Ac. That count leaves out Rb.", "No moments survive from a start with parallel spins.", "Whether the band gap is direct is left open, since the calculated cell is nearly 4 copies of a smaller one, whose bands it folds together."]}, "run_times": {"relaxation_and_ground_state": ["The learned potential PET-MAD, first guess at the structure, which DFT may not use (16 atoms): 12 s on 4 vCPUs (Intel Xeon).", "r²SCAN single point, 3 runs (16 atoms): from 13 s (24 k-points) to 88 s (3×3×3 k-mesh, spin-polarised) on 4 vCPUs (Intel Xeon), summing to 2.9 min.", "r²SCAN relaxation, 4 runs (16 atoms): from 18 s (5×5×5 k-mesh, 2 steps) to 2.2 min (60 k-points, 20 steps) on 16 vCPUs, summing to 4.9 min.", "r²SCAN single point with band energies (16 atoms, 3×3×3 k-mesh, bands at 75 k-points): 24 s on 16 vCPUs (Intel Xeon).", "r²SCAN single point with band energies (16 atoms, 3×3×3 k-mesh, bands at 5 k-points): 15 s on 4 vCPUs (Intel Xeon).", "r²SCAN+SOC single point with band energies, 2 runs (16 atoms, 24 k-points): 40 s (bands at 10 k-points) and 4.5 min (with a search for the band edges over many further k-points) on 16 vCPUs (Intel Xeon).", "Together these used 3.0 vCPU-hours."]}}